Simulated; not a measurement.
{"fragment": "Ti(CH3NCH2)(N(CH3)2)3", "formula": "TiC8H23N4", "face": "TiSi(210)", "about": "Part of a network of reactions for the thermal atomic layer deposition of TiSi on itself. The slab was cut from the crystal at rev-vdW-DF2's lattice (a = 6.520, b = 3.632, c = 4.994 Å), and is 8.2 Å thick, with its lowest 56% of atoms held and Si outermost. In rev-vdW-DF2 it had the lowest surface energy of 38 endings of 9 low-index faces that aren't polar, each in its smallest cell, at chemical potentials midway between those of the film's equilibria with its two neighbouring solids. In rev-vdW-DF2's tests of this slab with Cl, CO and an adatom, a finer k-mesh than the energies' moved an energy of adsorption by up to 0.005 eV (0.3%), a wider cell (where the site was the same) by 0.006 eV (0.4%), and more held layers by 0.03 eV (1.6%), where the percentages are of those energies' mean size.", "method": "Plane-wave PAW DFT. rev-vdW-DF2 made the structures and vibrations, from starts that learned potentials proposed, and r²SCAN+rVV10, optB88-vdW and RPBE are single points on those structures. optB88-vdW is close kin to rev-vdW-DF2, so their agreement shows little, and RPBE has no dispersion, so it binds large fragments too weakly. A star marks what is adsorbed. Each fragment is alone in its cell on a clean face, where a film that grows is crowded and rough. Energies are electronic, with no zero-point energy unless they say so. The slab is Ti64Si64, with its lowest 72 atoms held, in a cell of 1.95 nm² by 27.5 Å, with a dipole correction. Its k-mesh is 2×2 shifted for structures and 2×2 shifted for energies, which are extrapolated from a Gaussian smearing of 0.2 eV. Each energy had a search for lower electronic states. rev-vdW-DF2's also tested for a magnet, and the other methods have spin only where it found one. Free molecules and solids were relaxed in rev-vdW-DF2 too, in cells and meshes of their own, and each method has one cutoff for them and the slab. Atoms count as bonded within 1.22 times the sum of their covalent radii plus 0.1 Å, and hollows of different stacking aren't told apart. Wavenumbers are with the slab held still, so by the reduced mass the stretch of a bond to one of its atoms is too low, by up to about half where that atom is much the lighter.", "search": "The learned potential PET-MAD relaxed 112 starts, which were made by docking it at random sites. It then tried 96 changes to the lowest. Another learned potential relaxed 144 more starts. DFT relaxed 4 of the proposed structures.", "known_errors": ["Against 9 binding energies of H, O and small molecules on Ru, Rh and Ir, derived from measurements, the mean absolute error was 0.33 eV (29% of the mean size) in rev-vdW-DF2, 0.49 (43%) in r²SCAN+rVV10, 0.33 (29%) in optB88-vdW and 0.29 (25%) in RPBE. In rev-vdW-DF2, all of them were too strong. RPBE's error is mostly that of NH₃ and two alkanes, which it binds too weakly or not at all. In rev-vdW-DF2, 7 differences between them of over 0.2 eV (0.61 on average) were 25% off, and 100% had the right sign. So rev-vdW-DF2 missed our pass mark (0.2 eV and 25%, with differences under 50% off and 85% right in sign). Trends between faces are barely tested. No measured case had a halogen, a precursor or a large ligand, or was on Mo or a compound.", "In all 26 whole reactions that were checked against tabulated enthalpies (of metal halides, carbonyls and RuO₄), all four methods put the way from the gaseous precursor to the film too far uphill, by a mean 1.6 to 1.9 eV a molecule (47% to 57% of the mean size). Their spread doesn't show this error, and how it's shared among the steps is unknown.", "A random 75 early fragments were searched again, about three times as hard and from another seed. In rev-vdW-DF2 that found a state over 0.1 eV lower (3% of a mean formation energy) in 6 of them, by at most 0.8 eV. The larger ones among them had had about 50 to 65 starts on PET-MAD, where later ones have 112."], "first_starts_that_became_something_else_on_PET-MAD": {"Ti(CH3NCH2)(N(CH3)2)2* + N(CH3)2*": 7, "Ti(N(CH3)2)3* + CH3NCH2*": 2, "Ti(CH3NCH2)(N(CH3)2)* + 2 N(CH3)2*": 1, "Ti(CH3N(CH3)CH2NCH3)(N(CH3)2)2*": 1}, "formation_energy_eV": {"reaction": "Ti(solid) + 8 CH4(g) + 4 NH3(g) → Ti(CH3NCH2)(N(CH3)2)3* + 10.5 H2(g)", "rev-vdW-DF2": 4.15, "r²SCAN+rVV10": 4.95, "optB88-vdW": 3.81, "RPBE": 9.13, "range": "5.32 eV, 97% of their mean size (1.14 eV without RPBE)", "signs": "agree"}, "in_rev-vdW-DF2": {"bonded": "Ti to 2 Si and 3 Ti; C to 1 Si and 2 Ti; H to 1 Ti; N to 1 Ti (×3)", "bonds_to_the_slab_Å": {"Ti1–Si(s)": [2.75, 2.81], "Ti1–Ti(s)": [3.29, 3.35, 3.36], "C2–Si(s)": [2.17], "C2–Ti(s)": [2.41, 2.51], "H4–Ti(s)": [2.04], "N5–Ti(s)": [2.11], "N14–Ti(s)": [2.18], "N23–Ti(s)": [2.43]}, "own_bonds_Å": {"Ti1–N5": 2.14, "C2–N5": 1.45, "N5–C6": 1.48, "Ti1–N14": 2.19, "C10–N14": 1.48, "N14–C15": 1.48, "Ti1–N23": 2.14, "C19–N23": 1.47, "N23–C24": 1.48, "Ti1–N32": 1.97, "C28–N32": 1.45, "N32–C33": 1.45}, "bader_charge_e": -0.91, "bader_charges_e": {"Ti1": 1.8, "C2": -0.24, "N5": -1.15, "C6": 0.29, "C10": 0.3, "N14": -1.15, "C15": 0.28, "C19": 0.25, "N23": -1.12, "C24": 0.3, "C28": 0.34, "N32": -1.07, "C33": 0.35}, "work_function_eV": {"clean": 4.58, "with_it": 3.72}, "d_band_centre_of_the_bonded_atoms_when_clean_eV": 1.05, "largest_move_of_a_slab_atom_Å": 0.27, "wavenumbers_cm-1": "62 69 77 99 108 127 140 149 156 169 173 187 200 211 215 235 236 245 250 256 266 280 285 300 314 318 335 342 349 362 389 416 421 469 488 510 535 538 696 857 876 883 932 983 996 1028 1034 1045 1053 1054 1067 1074 1080 1088 1091 1100 1109 1122 1155 1163 1176 1204 1215 1333 1369 1380 1384 1391 1397 1406 1408 1410 1414 1416 1421 1423 1428 1430 1438 1440 1442 1446 1453 1458 1463 2537 2765 2815 2843 2852 2854 2873 2884 2888 2891 2898 2904 2912 2926 2940 2946 2957 2977 3007 3023 3031 3036 3054", "poses_and_their_eV_above_it_on_the_structures_mesh": [["Ti to 2 Si and 3 Ti; C to 1 Si and 2 Ti; H to 1 Ti; N to 1 Ti (×3)", 0.0], ["Ti to 1 Si; C to 2 Ti; N to 1 Ti (×2)", 0.01], ["Ti to 1 Si and 2 Ti; C to 2 Ti; N to 1 Ti (×3)", 0.11], ["Ti to 1 Si and 3 Ti; C to 1 Si; N to 1 Ti (×3); H to 1 Ti", 0.12]], "structure_Å": "Ti1 0.00 0.00 1.86; C2 0.91 2.89 1.30; H3 1.19 3.65 2.05; H4 1.85 2.25 1.22; N5 -0.23 2.12 1.74; C6 -1.10 2.90 2.65; H7 -1.79 2.23 3.18; H8 -0.50 3.45 3.39; H9 -1.70 3.65 2.09; C10 2.90 -0.01 2.81; H11 2.60 -0.11 3.87; H12 2.86 1.05 2.53; H13 3.95 -0.33 2.72; N14 2.02 -0.84 1.95; C15 2.03 -2.18 2.57; H16 3.03 -2.64 2.50; H17 1.32 -2.86 2.07; H18 1.77 -2.12 3.64; C19 -2.06 -2.38 2.05; H20 -1.19 -2.96 1.68; H21 -2.12 -2.60 3.13; H22 -3.01 -2.79 1.63; N23 -1.92 -0.94 1.76; C24 -2.94 -0.28 2.60; H25 -2.77 -0.47 3.68; H26 -3.95 -0.66 2.35; H27 -2.95 0.80 2.42; C28 -0.39 -0.98 4.70; H29 -0.66 -1.88 4.14; H30 0.45 -1.25 5.38; H31 -1.24 -0.71 5.36; N32 -0.02 0.11 3.83; C33 0.49 1.21 4.64; H34 1.25 0.85 5.36; H35 0.97 1.99 4.03; H36 -0.32 1.68 5.24; Si(s) 0.30 0.36 -0.86; Ti(s) -2.12 -0.49 -0.62; Ti(s) -0.91 2.48 -0.23; Ti(s) 2.50 -0.92 -0.17; Si(s) 0.11 -1.93 -0.18; Ti(s) 2.11 2.23 -0.81; Si(s) 0.63 4.54 -0.08"}, "run_times": ["a search for a fragment's poses with the learned potential PET-MAD (164 atoms): 1,461 s on 16 vCPUs (Intel Xeon).", "relaxations with a learned potential, and not DFT (164 atoms): 38 s on one shared H100.", "rev-vdW-DF2 relaxation of a slab, 5 runs (128 to 164 atoms): 98 to 879 s each on 16 vCPUs (AMD EPYC, Intel Xeon).", "rev-vdW-DF2 single point on a slab, with a search for lower electronic states, 4 runs (128 to 164 atoms): 168 to 1,159 s each on 16 vCPUs (AMD EPYC, Intel Xeon).", "r²SCAN+rVV10 single point on a slab, with a search for lower electronic states, 2 runs (128 to 164 atoms): 238 to 363 s each on 16 vCPUs (AMD EPYC, Intel Xeon).", "optB88-vdW single point on a slab, with a search for lower electronic states, 2 runs (128 to 164 atoms): 88 to 154 s each on 16 vCPUs (AMD EPYC, Intel Xeon).", "RPBE single point on a slab, with a search for lower electronic states, 2 runs (128 to 164 atoms): 49 to 96 s each on 16 vCPUs (AMD EPYC, Intel Xeon).", "rev-vdW-DF2 force constants of an adsorbate by finite differences in the DFT code, 6 runs (164 atoms): 1,473 to 3,407 s each on 16 vCPUs (AMD EPYC, Intel Xeon)."]}